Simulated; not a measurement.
{"formula": "Ca3Al2N4", "space_group": "C2/c", "property": "point defect", "of": {"defect": "Si on Al's site"}, "method": {"name": "r²SCAN supercell at one k-point, searched from several starting structures in PBEsol, corrected for its size, and set against HSE06's band edges", "program": "VASP 6.6.1, with our DFT code for the band edges and the permittivity, and pydefect 0.10.1 for the correction", "known_error": "Twenty donors' levels were 0.15 eV from measured ones on average, but the seven deeper than 0.1 eV were 0.4 off and the worst 1.4; formation energies were 0.5 eV off for Schottky and Frenkel pairs, nearly all in halides, and a like calculation of neutral oxygen vacancies was 0.8 eV off."}, "notes": ["Charges from +1 to −1 were calculated, in a supercell of 72 atoms whose images lie 9.9 Å apart. There, at one mean-value k-point, away from Γ, VASP relaxed nine defect structures with PBEsol, and then, with r²SCAN, the best at each charge that the defect held. A relaxation stops, often at its first step in the second functional, once it is predicted to gain under 4 meV more in the first or 8 meV in the second, and that gain is counted. One that runs out of steps may have up to 50 meV left. The size correction (after Kumagai and Oba) uses a static permittivity of 15 to 20 by axis.", "The remaining notes are on the crystal's structure and ground state.", "The gap in r²SCAN is typically 20 to 30% too narrow, by our tests."], "caution": "Some of these results are doubtful; see the notes after them.", "values": {"host_band_gap_eV": 3.75, "stable_charges": [1, 0], "transition_levels": [{"charges": "+1/0", "above_valence_band_eV": 3.69, "below_conduction_band_eV": 0.06, "kind": "shallow donor"}], "formation_energy_with_fermi_level_at_valence_band_top_eV": {"+1": -1.74, "0": 1.95, "-1": 6.15}, "formation_energy_with_fermi_level_in_mid_gap_eV": 0.14, "growth_for_these_energies": {"favours_the_defect": "most", "chemical_potentials_from_elements_at_0_K_eV": {"Si": -1.25, "Al": -1.03}, "in_equilibrium_with": ["solid Ca₃Al₃N₅ from the Materials Project", "solid Ca₂Si from the Materials Project", "solid Ca₅Si₂N₆ from the Materials Project"]}}, "structure": {"cell": {"a": 10.553, "b": 8.23, "c": 5.495, "beta": 92.14}, "sites": [["Ca", "4e", 0, 0.1014, 0.25], ["Ca", "8f", 0.1157, 0.362, 0.546], ["Al", "8f", 0.2047, 0.1187, 0.912], ["N", "8f", 0.1221, 0.319, 0.0194], ["N", "8f", 0.1632, 0.0734, 0.5817]], "relaxed_in": "r²SCAN", "starting_structure": "a measured one from the Crystallography Open Database"}, "ground_state": {"method": "r²SCAN", "program": "our DFT code", "energy_above_hull_meV_per_atom": 0, "magnetic_order": "none"}, "notes_on_the_results": {"notes": ["Aligned by the mean electrostatic potential, HSE06's valence-band top lies 0.57 eV below r²SCAN's, and its conduction-band bottom 0.23 eV above r²SCAN's, whose gap is 2.95 eV with the supercell's settings. Unless it is said below, a deep level stays put while those edges move, so its depth changes by that edge's shift.", "The level (+1/0) is shallow: no deeper state of its electron was found by a search that began in PBEsol, and a hydrogen-like model with a calculated band mass of 1.3 free-electron masses binds it by roughly 0.063 eV. No negative state was found to be stable in the gap (though the crossing (+1/−1) lies only 0.20 eV inside the conduction band).", "At a charge of +1, it has 4 N at 1.77 to 1.81 Å, where Al had 4 N at 1.89 to 1.97 Å.", "At a charge of −1 it or the atoms near it can rearrange, but the best such structure that was found misses being stable by 0.46 eV where it comes nearest: it has 3 N at 1.80 Å, where Al had 4 N at 1.89 to 1.97 Å (of which 1 N is now 2.99 Å away), and one N atom has moved 0.9 Å away from the defect's site.", "N₂ is taken as no richer than at 1000 K and 1 bar, and all else is at 0 K. With the Fermi level less than 1.74 eV above the valence-band top its energy is below zero, so it would form until it had pushed the Fermi level back.", "Only the nearest neighbours are listed, so longer bonds may be left out. HSE06 often makes so wide a gap too narrow, by a few tenths of an eV or, in the widest, by over 2 eV, so levels may lie further from one edge or both than is given, and one just inside the true gap may be missed. The edges' error also passes into the formation energies of charged states, and of those with a shallow or localised carrier.", "Another form of this crystal is 5 meV per atom lower, so this one may be unstable to a distortion that this supercell can't hold."]}, "run_times": {"this_property": ["Our DFT code, r²SCAN single point (18 atoms, 48 k-points): 7 s on 4 vCPUs (AMD EPYC).", "Our DFT code, HSE06 single point with band energies (18 atoms, 50 k-points, bands at 2 k-points): 86 s on 16 vCPUs (AMD EPYC).", "Our DFT code, r²SCAN single point with band energies (18 atoms, 90 k-points, bands at 4 k-points): 13 s on 4 vCPUs (AMD EPYC).", "Our DFT code, r²SCAN DFPT Γ-point phonons, permittivity and Born charges with their ground state (18 atoms, 72 k-points, further k-points of its own for the field's response): 33 s on 16 vCPUs (AMD EPYC).", "pydefect, finite-size charge corrections, 8 runs: 2 to 3 s each on 4 vCPUs, summing to 21 s.", "Its runs, timed or not, include those on the perfect crystal, and any on an element, but not those behind its hull of competing phases."]}}